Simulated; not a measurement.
{"property": "hyperfine couplings of a paramagnetic defect, as ESR and ENDOR would see them", "host": "4H-SiC", "formula": "SiC", "defect": "N on a site of C next to a vacancy of Si", "symbol": "N_C–v_Si", "charge": -2, "spin_S": "1/2", "lies_on": "the hexagonal site of C and the quasi-cubic site of Si", "method": "Every coupling is calculated by DFT, and not measured, in the plane-wave PAW program VASP 6.6.1 (a patched build), with the tensors as in Szász, Hornos, Marsman and Gali (Phys. Rev. B 88, 075202). Each is under its method's name: the screened hybrid HSE06; DD-PBE0, an unscreened hybrid with a share of 1/ε∞ = 0.151 of exact exchange (with ε∞ from r²SCAN in our DFT code); the meta-GGA r²SCAN; or the GGA PBEsol. With less exact exchange a trapped carrier tends to spread further. The cell has 160 sites, on r²SCAN's lattice from our DFT code, with the Γ point alone, a cutoff of 400 eV and the PAW files C, N and Si_GW. The starting structure and the spin came from an earlier search over sites, shapes and spins, in r²SCAN and HSE06 in our DFT code. HSE06 relaxed it at that spin, aiming at forces under 0.05 eV/Å. Each method was then made self-consistent at that one structure and spin, from HSE06's orbitals. To show the one k-point's error, which is probably smaller in the hybrids, PBEsol was also run on a 2×2×2 Monkhorst–Pack mesh. The contact term includes VASP's perturbative term for the core's polarisation at C and N, which VASP finds with a GGA's potential in every method. It leaves out the frozen core's polarisation at Si. The calculation is scalar-relativistic, with no spin–orbit coupling, and so has no g shift and no orbital term. It has no vibrations either. Nuclear spins, moments and abundances are from EasySpin's table, after Stone (IAEA INDC(NDS)-0658 and 0650).", "lab_check": "For nuclei other than transition-metal guests' own, the method passed its check against 73 measured couplings of 45 centres: HSE06's median error in a coupling's size was 7%, with 65 within 30%. DD-PBE0's was 7%, r²SCAN's 10% and PBEsol's 19%. HSE06's median error in 16 measured quadrupole couplings' sizes was 8%, and 58 of 71 centres had the point group of their source's model. Signs weren't checked, and many of the measured values were read from abstracts or from others' tables. Another 8 measured centres have no finished calculation.", "known_error": "In tests in HSE06 on a few centres, the largest coupling of the atom with the most spin changed by up to 7% in a cell twice as large (5 centres, in SiC, AlN, Si₃N₄ and HfO₂), by up to 3% with a higher cutoff and finer grids (9 centres), and by under 1% when relaxed further (10). In the first two of those tests, weaker couplings changed by up to 11% and 6%. All of those were at the Γ point. For five more centres in smaller cells of InGaZnO₄, In₂O₃ and ZnO, three of them at a mean-value point, the higher cutoff and finer grids changed none by over 4%. In narrower gaps the spin reaches further, and the errors are larger: for Se⁺ in Si, in PBEsol, 512 sites on a mesh changed the nearest Si's coupling by about 20%, and a weaker one by over a factor of two. Each PAW file was tested on a few small radicals or free ions, against all-electron X2C in PySCF in the same functional, with the coupling's operator by our own code. Each isotope below has VASP's error in a for the worst test with s-like spin, and for the worst with pure p or d spin, whose a comes from polarisation alone, where there was such a test. Those errors are percentages of the all-electron HSE06 value, and a positive one lies on the side away from zero. With p or d spin, much of r²SCAN's and PBEsol's difference from HSE06 in a is this error in the core's treatment, so b and the atoms' spins compare the functionals more fairly. The field gradients weren't tested in that way. Quadrupole couplings of B, Zn, Ga, Ge and In may be somewhat off. Searching 61 defects again, with three times the random moves, found a lower state at 7 of their 183 stable charges (4%).", "definitions": "Couplings are for H = S·A·I, with the state's whole spin S, and include the sign of the isotope's magnetic moment. The isotropic part a is the contact term. The axial part b is half of the dipolar principal value of largest size, so an axial tensor has a + 2b along its axis and a − b across it. At g = 2, 28.0 MHz splits a line by 1 mT. Vzz is the electric field gradient's principal value of largest size, and η is |Vxx − Vyy|/|Vzz|. In the methods other than HSE06, b and Vzz are from the principal values whose axes lie nearest to HSE06's. An atom's spin is the net spin, in electrons, of all the space that is nearer to it than to any other atom, so a vacancy's is shared among its neighbours. The parts by angular momentum are those within its PAW sphere, which misses much of a diffuse orbital and can take in some of a neighbour's. Places are in Å from the defect's middle. They and the axes are in the Cartesian frame of the primitive cell below. A small v is a vacancy.", "structure_in_HSE06": {"in_words": "One N lies 0.30 Å from a 4-fold site of C, with 3 Si at 1.76 to 1.77 Å. A 4-fold site of Si is empty, 2.18 Å from the N.", "atoms_as_element_x_y_z_spin": ["N -0.89 0.51 -0.37 0.01", "Si -2.17 -0.47 0.34 0.00", "Si -0.67 0.39 -2.11 0.00", "Si -0.66 2.11 0.34 0.00", "C 0.89 -0.53 2.40 0.04", "C 2.58 0.44 -0.32 0.06", "C 0.90 -2.49 -0.33 0.69"]}, "spin_on_all_atoms_by_element": {"HSE06": {"C": 0.94, "N": 0.01, "Si": 0.05}, "DD-PBE0": {"C": 0.93, "N": 0.01, "Si": 0.06}, "r²SCAN": {"C": 0.95, "N": 0.01, "Si": 0.04}, "PBEsol": {"C": 0.91, "N": 0.01, "Si": 0.09}, "PBEsol on the mesh": {"C": 0.91, "N": 0.0, "Si": 0.08}}, "isotopes": {"¹⁴N": {"I": "1", "γ/2π_MHz/T": 3.078, "Q_barn": 0.02044, "natural_abundance_percent": 99.632, "tests_on_radicals": {"with s-like spin": {"all_electron_a_in_HSE06_MHz": 127, "VASP's_error_percent": {"HSE06": 2, "r²SCAN": 13, "PBEsol": 5}}, "with pure p spin": {"all_electron_a_in_HSE06_MHz": 26.2, "VASP's_error_percent": {"HSE06": 6, "r²SCAN": 67, "PBEsol": 22}}, "VASP's_error_in_b_in_HSE06_percent": 3}}, "¹³C": {"I": "1/2", "γ/2π_MHz/T": 10.708, "natural_abundance_percent": 1.07, "tests_on_radicals": {"with s-like spin": {"all_electron_a_in_HSE06_MHz": 288, "VASP's_error_percent": {"HSE06": 1, "r²SCAN": 9, "PBEsol": 5}}, "with pure p spin": {"all_electron_a_in_HSE06_MHz": 83.2, "VASP's_error_percent": {"HSE06": 5, "r²SCAN": 40, "PBEsol": 19}}, "VASP's_error_in_b_in_HSE06_percent": 3}}, "²⁹Si": {"I": "1/2", "γ/2π_MHz/T": -8.465, "natural_abundance_percent": 4.6832, "tests_on_radicals": {"with s-like spin": {"all_electron_a_in_HSE06_MHz": -416, "VASP's_error_percent": {"HSE06": 1, "r²SCAN": -5, "PBEsol": 2}}, "with pure p spin": {"all_electron_a_in_HSE06_MHz": -145, "VASP's_error_percent": {"HSE06": 3, "r²SCAN": -15, "PBEsol": 8}}, "VASP's_error_in_b_in_HSE06_percent": -1}}}, "about_the_shells": "No symmetry was imposed on the runs. The approximate point group has those of the crystal's operations that keep the nearby atoms within 0.07 Å (0.2 Å in a flexible network, if its bonds match), and the main spins and their couplings within 15%, in HSE06 or on a mesh if one was run. Spins and tensors are averaged over it, since the supercell and its k-point often have less symmetry than the defect. Where they split like nuclei by more than that, the group found is too low. A shell is the nuclei of one element that lie about as far from the defect's middle and whose principal values match within about 5% of the largest, by symmetry or by chance. Its values are their mean, and its place, neighbours and axis are those of one of them. Only the defect's own atoms, those with the most spin and the most strongly coupled are given, and none that lies nearly as close to the defect's image in the next cell. The values are for one frozen structure, whose spin can be gathered on fewer atoms than ESR finds. A real centre that hops or tunnels between like distortions shows their average, and one on another of the host's sites may differ.", "approximate_point_group": "C1", "shells": [{"nucleus": "¹⁴N", "count": 1, "role": "the defect's own", "place_Å": "-0.89 0.51 -0.37", "from_the_nearest_atom_with_the_most_spin_Å": 3.49, "neighbours": "3 Si at 1.76 to 1.77 Å", "spin_on_each_atom": {"HSE06": 0.006, "DD-PBE0": 0.006, "r²SCAN": 0.006, "PBEsol": 0.006, "PBEsol on the mesh": 0.004}, "spin_in_its_sphere_in_HSE06": {"p": 0.004}, "isotropic_a_MHz": {"HSE06": 0.09, "DD-PBE0": 0.05, "r²SCAN": 0.31, "PBEsol": 0.08, "PBEsol on the mesh": -0.26}, "core's_part_of_a_in_HSE06_MHz": -0.31, "axial_b_MHz": {"HSE06": 0.43, "DD-PBE0": 0.41, "r²SCAN": 0.43, "PBEsol": 0.35, "PBEsol on the mesh": 0.18}, "principal_values_in_HSE06_MHz": [0.95, -0.35, -0.35], "axis_of_b_in_HSE06": "-0.48 0.87 -0.02", "quadrupole_coupling_eQVzz/h_MHz": {"HSE06": -2.75, "DD-PBE0": -2.73, "r²SCAN": -2.7, "PBEsol": -2.58, "PBEsol on the mesh": -2.54}, "η_in_HSE06": 0.08}, {"nucleus": "¹³C", "count": 1, "role": "the one with the most spin in HSE06", "place_Å": "0.90 -2.49 -0.33", "neighbours": "3 Si at 1.83 to 1.84 Å", "spin_on_each_atom": {"HSE06": 0.692, "DD-PBE0": 0.651, "r²SCAN": 0.666, "PBEsol": 0.54, "PBEsol on the mesh": 0.532}, "spin_in_its_sphere_in_HSE06": {"s": 0.028, "p": 0.339}, "isotropic_a_MHz": {"HSE06": 119, "DD-PBE0": 108, "r²SCAN": 160, "PBEsol": 84.9, "PBEsol on the mesh": 84.1}, "core's_part_of_a_in_HSE06_MHz": -68.1, "axial_b_MHz": {"HSE06": 59.7, "DD-PBE0": 56.8, "r²SCAN": 59.3, "PBEsol": 46.7, "PBEsol on the mesh": 45.9}, "principal_values_in_HSE06_MHz": [239, 59.7, 59.6], "axis_of_b_in_HSE06": "0.01 0.95 0.33"}, {"nucleus": "²⁹Si", "count": 1, "place_Å": "2.45 -3.16 0.38", "from_the_nearest_atom_with_the_most_spin_Å": 1.83, "neighbours": "4 C at 1.83 to 1.90 Å", "spin_on_each_atom": {"HSE06": 0.004, "DD-PBE0": 0.005, "r²SCAN": 0.001, "PBEsol": 0.007, "PBEsol on the mesh": 0.006}, "spin_in_its_sphere_in_HSE06": {"s": -0.004, "p": -0.009, "d": 0.01}, "isotropic_a_MHz": {"HSE06": 32.9, "DD-PBE0": 29.2, "r²SCAN": 31.8, "PBEsol": 22.1, "PBEsol on the mesh": 21.4}, "axial_b_MHz": {"HSE06": 0.65, "DD-PBE0": 0.51, "r²SCAN": 0.55, "PBEsol": 0.26, "PBEsol on the mesh": 0.29}, "principal_values_in_HSE06_MHz": [34.3, 32.4, 32.1], "axis_of_b_in_HSE06": "-0.43 0.90 0.03"}, {"nucleus": "²⁹Si", "count": 1, "place_Å": "-0.65 -3.16 0.38", "from_the_nearest_atom_with_the_most_spin_Å": 1.83, "neighbours": "4 C at 1.83 to 1.90 Å", "spin_on_each_atom": {"HSE06": 0.009, "DD-PBE0": 0.01, "r²SCAN": 0.006, "PBEsol": 0.012, "PBEsol on the mesh": 0.012}, "spin_in_its_sphere_in_HSE06": {"s": -0.004, "p": -0.008, "d": 0.011}, "isotropic_a_MHz": {"HSE06": 32.0, "DD-PBE0": 28.3, "r²SCAN": 30.8, "PBEsol": 21.3, "PBEsol on the mesh": 20.5}, "axial_b_MHz": {"HSE06": 0.9, "DD-PBE0": 0.78, "r²SCAN": 0.82, "PBEsol": 0.5, "PBEsol on the mesh": 0.49}, "principal_values_in_HSE06_MHz": [33.8, 31.4, 30.7], "axis_of_b_in_HSE06": "0.36 0.93 0.10"}, {"nucleus": "²⁹Si", "count": 1, "place_Å": "0.90 -2.28 -2.15", "from_the_nearest_atom_with_the_most_spin_Å": 1.84, "neighbours": "4 C at 1.84 to 1.90 Å", "spin_on_each_atom": {"HSE06": 0.015, "DD-PBE0": 0.016, "r²SCAN": 0.011, "PBEsol": 0.018, "PBEsol on the mesh": 0.017}, "spin_in_its_sphere_in_HSE06": {"s": -0.003, "p": -0.008, "d": 0.013}, "isotropic_a_MHz": {"HSE06": 31.3, "DD-PBE0": 27.8, "r²SCAN": 30.3, "PBEsol": 20.6, "PBEsol on the mesh": 20.2}, "axial_b_MHz": {"HSE06": 1.21, "DD-PBE0": 1.07, "r²SCAN": 1.22, "PBEsol": 0.77, "PBEsol on the mesh": 0.77}, "principal_values_in_HSE06_MHz": [33.7, 31.2, 28.9]}, {"nucleus": "¹³C", "count": 1, "place_Å": "2.58 0.44 -0.32", "from_the_nearest_atom_with_the_most_spin_Å": 3.38, "neighbours": "3 Si at 1.78 Å", "spin_on_each_atom": {"HSE06": 0.058, "DD-PBE0": 0.076, "r²SCAN": 0.077, "PBEsol": 0.132, "PBEsol on the mesh": 0.125}, "spin_in_its_sphere_in_HSE06": {"s": 0.003, "p": 0.031}, "isotropic_a_MHz": {"HSE06": 15.6, "DD-PBE0": 17.1, "r²SCAN": 21.5, "PBEsol": 23.0, "PBEsol on the mesh": 22.2}, "core's_part_of_a_in_HSE06_MHz": -6.05, "axial_b_MHz": {"HSE06": 5.62, "DD-PBE0": 7.14, "r²SCAN": 7.31, "PBEsol": 11.4, "PBEsol on the mesh": 10.8}, "principal_values_in_HSE06_MHz": [26.9, 10.0, 9.91], "axis_of_b_in_HSE06": "0.74 0.63 -0.22"}, {"nucleus": "¹³C", "count": 1, "place_Å": "-0.65 -4.95 -0.25", "from_the_nearest_atom_with_the_most_spin_Å": 2.92, "neighbours": "4 Si at 1.88 to 1.90 Å", "spin_on_each_atom": {"HSE06": 0.037, "DD-PBE0": 0.038, "r²SCAN": 0.038, "PBEsol": 0.039, "PBEsol on the mesh": 0.036}, "spin_in_its_sphere_in_HSE06": {"s": 0.003, "p": 0.02}, "isotropic_a_MHz": {"HSE06": 18.6, "DD-PBE0": 17.2, "r²SCAN": 20.2, "PBEsol": 14.6, "PBEsol on the mesh": 18.5}, "core's_part_of_a_in_HSE06_MHz": -3.84, "axial_b_MHz": {"HSE06": 4.02, "DD-PBE0": 4.06, "r²SCAN": 4.19, "PBEsol": 3.99, "PBEsol on the mesh": 3.64}, "principal_values_in_HSE06_MHz": [26.7, 14.7, 14.6], "axis_of_b_in_HSE06": "0.37 0.92 0.11"}, {"nucleus": "¹³C", "count": 1, "place_Å": "2.44 -4.95 -0.25", "from_the_nearest_atom_with_the_most_spin_Å": 2.91, "neighbours": "4 Si at 1.87 to 1.90 Å", "spin_on_each_atom": {"HSE06": 0.038, "DD-PBE0": 0.038, "r²SCAN": 0.039, "PBEsol": 0.038, "PBEsol on the mesh": 0.034}, "spin_in_its_sphere_in_HSE06": {"s": 0.003, "p": 0.021}, "isotropic_a_MHz": {"HSE06": 17.4, "DD-PBE0": 15.8, "r²SCAN": 18.9, "PBEsol": 12.8, "PBEsol on the mesh": 15.8}, "core's_part_of_a_in_HSE06_MHz": -4.14, "axial_b_MHz": {"HSE06": 4.21, "DD-PBE0": 4.22, "r²SCAN": 4.35, "PBEsol": 4.05, "PBEsol on the mesh": 3.54}, "principal_values_in_HSE06_MHz": [25.8, 13.2, 13.1], "axis_of_b_in_HSE06": "-0.31 0.95 0.05"}], "agreement_between_methods": {"about": "Each is against HSE06. The overlap is 1 − Σ|s − s′|/Σ(|s| + |s′|) over all atoms, and is 1 where their spins are the same. The counts and the mean are over the shells above that have a principal value of 5 MHz or more in HSE06, and the mean is of the changes' sizes, in the principal value whose axis lies nearest to that of HSE06's largest.", "DD-PBE0": {"overlap_of_the_atoms'_spins": 0.96, "shells_with_the_same_sign_of_a": "7 of 7", "same_strongest_shell": true, "mean_change_in_the_largest_principal_value_percent": 10}, "r²SCAN": {"overlap_of_the_atoms'_spins": 0.96, "shells_with_the_same_sign_of_a": "7 of 7", "same_strongest_shell": true, "mean_change_in_the_largest_principal_value_percent": 11}, "PBEsol": {"overlap_of_the_atoms'_spins": 0.85, "shells_with_the_same_sign_of_a": "7 of 7", "same_strongest_shell": true, "mean_change_in_the_largest_principal_value_percent": 33}}, "host_crystal": {"space_group": "P6_3mc", "primitive_cell_Å": ["3.0779 0.0000 0.0000", "-1.5390 2.6655 0.0000", "0.0000 0.0000 10.0772"], "supercell_matrix": [[0, 4, 0], [2, -1, -1], [-5, -2, 0]], "nearest_image_Å": 12.3}, "run_times": ["a rough start in PBEsol or PBEsol+U, an HSE06 relaxation, and the couplings in HSE06 and then in the three other methods, and in PBEsol on a mesh, in VASP (159 atoms): 3,878 s on 16 vCPUs (AMD EPYC)."]}